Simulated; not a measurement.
{"formula": "Sr2AgSbO6", "space_group": "P2_1/c", "property": "electric field gradients and quadrupole couplings", "method": {"name": "r²SCAN", "program": "dft", "known_error": "In our tests on 74 crystals, 83 quadrupole couplings of various elements lay typically 10% from the measured ones, and within 25% four times in five, though small ones can be far off."}, "notes": ["The gradients are for atoms at rest. Vzz is the tensor's principal value of largest size. A coupling is the size of eQVzz/h, for the isotope's tabulated quadrupole moment Q (Stone, IAEA, INDC(NDS)-0833, 2021). A site's number counts its element's sites in the structure's order.", "Spin–orbit coupling is left out, which can move the gradients at and beside Sb. In our tests it moved some heavy elements' by next to nothing, and Bi's in Bi₂Se₃ by over half.", "The remaining notes are on the crystal's structure and ground state.", "In our tests on oxides and fluorides of Cu or Ag that is beyond divalent, the gap in r²SCAN was typically 45 to 65% narrower than HSE06's, which may itself be too wide."], "caution": "Some of these results are doubtful; see the notes after them.", "structure": {"cell": {"a": 5.26, "b": 5.475, "c": 10.874, "beta": 115.37}, "sites": [["Ag", "2a", 0, 0, 0], ["Sr", "4e", 0.2836, 0.0154, 0.7586], ["Sb", "2d", 0.5, 0, 0.5], ["O", "4e", 0.2238, 0.0053, 0.3114], ["O", "4e", 0.2971, 0.7414, 0.0672], ["O", "4e", 0.3227, 0.2351, 0.067]], "relaxed_in": "r²SCAN", "starting_structure": "a calculated one from the Alexandria database"}, "values": {"sites": {"Ag": {"Vzz_1e21_V_per_m2": -2.74, "asymmetry": 0.17}, "Sr": {"Vzz_1e21_V_per_m2": -6.57, "asymmetry": 0.82, "isotope": "87Sr", "quadrupole_coupling_size_MHz": 48.5, "highest_NQR_line_MHz": 7.62}, "Sb": {"Vzz_1e21_V_per_m2": -16.8, "asymmetry": 0.1, "Vzz_axis": "towards a neighbouring O", "isotope": "121Sb", "quadrupole_coupling_size_MHz": 221, "highest_NQR_line_MHz": 66.1}, "O1": {"Vzz_1e21_V_per_m2": 9.81, "asymmetry": 0.13, "isotope": "17O", "quadrupole_coupling_size_MHz": 6.07, "highest_NQR_line_MHz": 1.82}, "O2": {"Vzz_1e21_V_per_m2": 13.6, "asymmetry": 0.56, "isotope": "17O", "quadrupole_coupling_size_MHz": 8.45, "highest_NQR_line_MHz": 2.4}, "O3": {"Vzz_1e21_V_per_m2": 13.5, "asymmetry": 0.53, "isotope": "17O", "quadrupole_coupling_size_MHz": 8.34, "highest_NQR_line_MHz": 2.39}}}, "ground_state": {"method": "r²SCAN", "program": "dft", "energy_above_hull_meV_per_atom": 46, "magnetic_order": "none"}, "notes_on_the_results": {"notes": ["Among the atoms of Sb, Vzz lies along 2 different directions.", "By Löwdin's projections, Sb's p orbital along the axis of Vzz holds 0.59 electrons, and the two across it 0.59 each on average. These counts move charge from anions to cations, so they compare only between sites with like neighbours, and to about 0.03 electron. In our tests an imbalance of under 0.2 electron followed the gradient poorly.", "Where the asymmetry is near 1, Vzz's sign and axis say little."]}, "run_times": {"this_property": ["r²SCAN single point with electric field gradients (20 atoms, 144 k-points): 10 s on 16 vCPUs (AMD EPYC).", "r²SCAN single point (20 atoms, 144 k-points): 15 s on 16 vCPUs (AMD EPYC).", "Together these used 6.7 vCPU-minutes."]}}